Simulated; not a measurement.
{"material": "amorphous SiO₂/largely crystalline HfO₂ with an oxide layer of 75% Ti and 25% Sr", "family": "dipole layers between amorphous silica and largely crystalline hafnia", "design": {"dopant": "Ti", "codopant": "Sr", "share": 25}, "added_cations_1e14_per_cm2": {"Sr": 1.81, "Ti": 5.44}, "method": "Learned potentials made this structure. NEP89 quenched the two films, and PET-MAD relaxed them, and then, with every mass set to 25 u, melted the middle of the stack at 5000 K, held it at 3200 K for 4.5 ps, cooled it to 1400 K in 9 ps and then to 100 K, and relaxed it. r²SCAN at 500 eV (PAW, Γ point, dipole correction) then relaxed it for up to 12 steps, towards 0.12 eV/Å. Atoms tagged 0 stayed where the potentials put them, and those tagged 2 moved as one body. The undoped stacks' and crystalline oxides' values were calculated beforehand in the DFT code, with the same PAW files. A threshold shift is the vacuum step of a blank, which is the same stack with a layer of HfO₂, less this stack's.", "check_against_measurements": "This method missed its check: for six elements, differences between mean shifts were 0.32 V off, where 0.25 was allowed and predicting no change gives 0.44. That supports a large change's direction, and not its size. The other quantities are unchecked. Measured with Sr alone, in other stacks: the most negative of five caps of unknown dose (Kirsch et al., Applied Physics Letters, 2008), whose shifts were 0.25 to 0.6 V in size (Sivasubramani et al., VLSI Symposium 2007). Measured with Ti alone, in other stacks: about +0.25 V for 1 nm of its oxide (Maeng et al., Applied Physics Letters 96, 082905, 2010).", "limits": "There is no silicon channel, gate metal or fixed charge, and the layer was put at the interface by hand. The potentials have no explicit long-range electrostatics. PET-MAD's energies favour large dipoles more than r²SCAN's do, so it probably exaggerates differences between layers. The slab's free faces can set its gap. The melt's height is fixed by an assumed volume for each oxide, which the added thickness mostly repeats.", "note": "This is one small glass. Its step scatters from glass to glass by 0.6 to 1.2 V, depending on the layer, so only the mean of many is a prediction. A state's shares are as the DFT code divides it among the atoms, and another division would give other shares.", "zero_of_the_shifts": "The blank only adds HfO₂ to HfO₂, which should shift nothing, yet its vacuum step lies 0.26 ± 0.05 V from that of the stack with no layer, for an unknown cause. So the zero of these shifts is unsure by about that much, and those from the blank were mostly more negative than the measured ones.", "threshold_shift_of_all_cells_V": {"mean": -0.443, "standard_error": 0.079, "cells": 128, "mean_from_the_stack_with_no_layer": -0.178}, "r2SCAN": {"vacuum_step_hafnia_less_silica_eV": -0.726, "slab_gap_eV": 3.485, "highest_filled_state_shares": {"O": 0.95, "Si": 0.0, "Hf": 0.05, "Sr": 0.0, "Ti": 0.0}, "lowest_empty_state_shares": {"O": 0.2, "Si": 0.01, "Hf": 0.02, "Sr": 0.0, "Ti": 0.78}, "threshold_shift_V": -0.901, "largest_force_left_eV_per_angstrom": 0.113, "dopants": {"Sr": {"effective_coordination_number": 6.28, "oxygen_bond_angstrom": 2.593, "share_of_its_oxygens_on_Si": 0.36, "share_of_its_oxygens_on_Hf": 0.86}, "Ti": {"effective_coordination_number": 4.18, "oxygen_bond_angstrom": 1.836, "share_of_its_oxygens_on_Si": 0.29, "share_of_its_oxygens_on_Hf": 0.48}}, "Si_O_Si_bridges": 43, "oxygens_on_one_Si": 10, "O_O_bonds": 0}, "structure_from_the_learned_potentials": {"cell_angstrom": [10.5, 10.5, 29.0], "elements": "O O O Si O Si Si Si O O O O O O Si O Si Si O O O O O O Si O Si O O Si Si Si O Si O O O Si Si O O O O O O O O Si O O O Si O Si O O O O O O Si O Si O Si O Si O Si O Si O O O O O O O Hf O O O O O O Hf Hf Hf O Hf O Hf O O Hf O O O O O O O O O O Hf O O Hf O O O O Hf O Hf Hf O O O O Hf O Hf O O Hf O O O Hf Hf O O Hf Hf Hf Hf O Hf Hf O O Hf O Sr O O O O O Ti O Ti O O Ti O O O Ti Ti O O Ti Sr", "tags": "1010001111111110011110001100010101011111001110111010111000000010011100001121121121221222111112221212112112221122111122222121122111112122222122211111111111111111111111", "positions_angstrom": [[6.036, 7.545, 11.319], [4.009, 0.845, 5.77], [1.644, 1.608, 12.296], [4.506, 9.771, 5.885], [3.148, 3.468, 6.237], [2.521, 4.906, 6.834], [3.471, 4.941, 9.778], [9.228, 2.95, 9.26], [5.093, 9.448, 12.683], [2.404, 5.818, 10.6], [7.704, 1.467, 15.836], [10.148, 9.478, 12.419], [1.416, 4.354, 12.756], [2.504, 0.523, 16.078], [5.326, 2.494, 12.234], [4.399, 2.02, 8.13], [7.486, 9.611, 6.076], [4.045, 2.061, 9.724], [4.205, 1.422, 12.766], [3.266, 0.777, 10.388], [7.551, 9.664, 11.952], [7.993, 0.663, 5.935], [10.472, 0.589, 6.319], [8.596, 8.468, 5.662], [6.061, 9.157, 11.436], [7.617, 5.973, 10.122], [9.773, 7.464, 6.218], [3.448, 8.718, 5.174], [9.188, 4.302, 8.347], [2.945, 0.699, 12.001], [3.411, 1.947, 6.832], [8.656, 5.925, 11.384], [0.634, 7.739, 5.328], [6.334, 2.21, 16.27], [2.069, 1.305, 7.491], [2.401, 9.737, 12.483], [8.669, 7.308, 12.242], [8.883, 8.808, 11.651], [1.11, 6.662, 11.014], [8.086, 2.939, 10.402], [2.666, 6.396, 6.126], [0.243, 10.16, 8.715], [9.07, 8.715, 10.052], [3.12, 3.379, 10.064], [9.344, 4.023, 16.523], [9.349, 5.873, 6.145], [5.807, 9.738, 9.917], [1.096, 8.902, 12.995], [1.034, 7.909, 9.971], [8.902, 1.745, 8.213], [5.371, 2.302, 10.612], [9.834, 4.478, 6.859], [4.992, 5.324, 10.186], [8.142, 3.081, 12.02], [0.153, 2.881, 10.044], [1.863, 9.152, 7.014], [10.144, 7.732, 7.795], [6.03, 9.548, 5.303], [9.42, 3.087, 6.053], [0.948, 4.583, 7.008], [9.185, 1.55, 6.613], [3.348, 5.159, 8.191], [6.078, 6.51, 10.09], [7.209, 9.273, 7.639], [2.166, 7.961, 5.899], [3.654, 5.06, 15.131], [10.381, 8.633, 9.105], [6.892, 2.299, 12.687], [1.078, 0.036, 7.375], [4.611, 9.432, 7.482], [5.838, 8.989, 8.437], [5.655, 7.423, 8.826], [1.698, 3.171, 15.384], [0.453, 6.253, 18.016], [1.645, 4.292, 23.774], [8.265, 1.234, 19.031], [8.17, 4.699, 12.329], [4.084, 0.783, 23.824], [2.053, 9.178, 16.231], [0.4, 2.459, 18.134], [1.68, 2.546, 21.817], [6.752, 5.556, 15.277], [1.644, 0.792, 23.77], [6.897, 7.787, 23.775], [8.173, 7.98, 19.894], [5.522, 4.286, 22.301], [0.273, 4.289, 22.298], [8.19, 6.036, 23.398], [1.1, 4.265, 20.125], [7.097, 2.843, 19.745], [2.954, 2.335, 18.083], [1.678, 6.146, 19.662], [5.861, 6.476, 17.904], [4.087, 4.285, 23.825], [5.521, 0.785, 22.302], [9.334, 0.788, 23.826], [0.887, 8.998, 14.59], [1.682, 9.537, 21.816], [5.634, 7.492, 20.258], [9.337, 4.287, 23.824], [5.681, 9.402, 18.448], [9.199, 7.337, 16.042], [9.653, 2.54, 22.008], [2.892, 7.858, 20.123], [8.302, 4.34, 19.875], [8.188, 9.535, 23.4], [9.658, 9.54, 22.011], [4.405, 2.535, 22.011], [7.333, 9.846, 19.445], [3.223, 6.024, 18.431], [6.932, 6.038, 21.815], [9.656, 6.038, 22.005], [2.979, 0.652, 19.966], [4.399, 7.699, 18.759], [3.227, 9.357, 18.085], [9.584, 7.9, 18.406], [8.187, 2.537, 23.401], [4.406, 9.534, 22.008], [6.933, 9.532, 21.817], [6.896, 4.289, 23.771], [1.646, 7.786, 23.768], [9.039, 2.196, 17.274], [1.682, 6.034, 21.812], [7.178, 7.013, 16.406], [10.225, 5.774, 10.904], [4.407, 6.035, 22.008], [0.27, 0.791, 22.301], [5.222, 1.209, 16.84], [0.476, 0.684, 20.188], [5.703, 4.348, 20.04], [1.741, 9.519, 19.704], [1.638, 2.307, 19.703], [9.338, 7.785, 23.821], [0.366, 7.822, 20.122], [0.273, 7.786, 22.296], [5.525, 7.784, 22.301], [2.937, 6.034, 23.397], [2.936, 2.537, 23.4], [4.086, 7.784, 23.825], [7.134, 6.04, 19.681], [2.938, 9.534, 23.399], [6.93, 2.536, 21.818], [6.893, 0.786, 23.771], [4.382, 0.56, 18.485], [5.79, 0.969, 19.986], [8.828, 9.859, 15.143], [0.828, 5.798, 15.276], [9.547, 2.518, 12.588], [6.849, 3.04, 17.654], [8.369, 6.246, 18.006], [3.665, 8.366, 15.431], [1.965, 4.689, 14.479], [1.273, 7.361, 12.479], [10.01, 5.679, 16.537], [8.334, 9.33, 17.731], [6.569, 8.529, 15.208], [0.645, 2.976, 11.827], [0.733, 9.105, 17.847], [4.945, 3.983, 12.727], [10.325, 1.107, 16.15], [5.024, 8.335, 14.211], [1.466, 1.91, 16.602], [5.046, 6.682, 13.643], [5.612, 3.253, 15.304], [5.282, 4.914, 14.284], [4.483, 4.286, 17.473]]}, "structure_after_r2SCAN": {"cell_angstrom": [10.5, 10.5, 29.0], "elements": "O O O Si O Si Si Si O O O O O O Si O Si Si O O O O O O Si O Si O O Si Si Si O Si O O O Si Si O O O O O O O O Si O O O Si O Si O O O O O O Si O Si O Si O Si O Si O Si O O O O O O O Hf O O O O O O Hf Hf Hf O Hf O Hf O O Hf O O O O O O O O O O Hf O O Hf O O O O Hf O Hf Hf O O O O Hf O Hf O O Hf O O O Hf Hf O O Hf Hf Hf Hf O Hf Hf O O Hf O Sr O O O O O Ti O Ti O O Ti O O O Ti Ti O O Ti Sr", "tags": "1010001111111110011110001100010101011111001110111010111000000010011100001121121121221222111112221212112112221122111122222121122111112122222122211111111111111111111111", "positions_angstrom": [[6.022, 7.568, 11.327], [4.009, 0.845, 5.77], [1.646, 1.623, 12.304], [4.506, 9.771, 5.885], [3.148, 3.468, 6.237], [2.521, 4.906, 6.834], [3.462, 4.952, 9.782], [9.214, 2.953, 9.261], [4.986, 9.528, 12.578], [2.39, 5.842, 10.582], [7.337, 1.497, 15.744], [10.156, 9.544, 12.2], [1.315, 4.402, 12.685], [2.162, 0.567, 16.004], [5.292, 2.546, 12.221], [4.399, 2.02, 8.13], [7.486, 9.611, 6.076], [4.036, 2.061, 9.725], [4.186, 1.475, 12.782], [3.26, 0.778, 10.402], [7.514, 9.684, 11.94], [7.993, 0.663, 5.935], [10.472, 0.589, 6.319], [8.596, 8.468, 5.662], [6.022, 9.183, 11.414], [7.6, 5.987, 10.133], [9.773, 7.464, 6.218], [3.448, 8.718, 5.174], [9.188, 4.302, 8.347], [2.948, 0.707, 12.02], [3.411, 1.947, 6.832], [8.653, 5.958, 11.38], [0.634, 7.739, 5.328], [6.001, 2.292, 16.184], [2.069, 1.305, 7.491], [2.37, 9.76, 12.545], [8.668, 7.356, 12.217], [8.841, 8.841, 11.575], [1.09, 6.675, 11.003], [8.071, 2.982, 10.402], [2.666, 6.396, 6.126], [0.243, 10.16, 8.715], [8.983, 8.707, 9.973], [3.118, 3.385, 10.059], [9.028, 4.084, 16.37], [9.349, 5.873, 6.145], [5.802, 9.755, 9.892], [1.004, 8.943, 12.932], [0.999, 7.933, 9.973], [8.902, 1.745, 8.213], [5.366, 2.296, 10.607], [9.834, 4.478, 6.859], [4.979, 5.343, 10.187], [8.123, 3.128, 12.024], [0.139, 2.864, 10.037], [1.863, 9.152, 7.014], [10.144, 7.732, 7.795], [6.03, 9.548, 5.303], [9.42, 3.087, 6.053], [0.948, 4.583, 7.008], [9.185, 1.55, 6.613], [3.348, 5.159, 8.191], [6.065, 6.526, 10.101], [7.209, 9.273, 7.639], [2.166, 7.961, 5.899], [3.395, 5.165, 15.048], [10.347, 8.642, 9.099], [6.85, 2.382, 12.692], [1.078, 0.036, 7.375], [4.611, 9.432, 7.482], [5.838, 8.989, 8.437], [5.655, 7.423, 8.826], [1.436, 3.291, 15.356], [0.076, 6.3, 17.882], [1.218, 4.325, 23.651], [7.879, 1.295, 18.905], [8.189, 4.738, 12.339], [3.656, 0.816, 23.701], [1.729, 9.218, 16.156], [0.023, 2.479, 18.017], [1.253, 2.578, 21.694], [6.534, 5.613, 15.093], [1.216, 0.825, 23.648], [6.469, 7.819, 23.652], [7.758, 8.026, 19.759], [5.094, 4.319, 22.178], [-0.154, 4.321, 22.176], [7.762, 6.068, 23.276], [0.7, 4.297, 19.99], [6.718, 2.882, 19.639], [2.57, 2.369, 18.004], [1.278, 6.174, 19.542], [5.467, 6.504, 17.748], [3.659, 4.318, 23.702], [5.094, 0.817, 22.179], [8.907, 0.821, 23.704], [0.62, 9.043, 14.492], [1.255, 9.569, 21.694], [5.214, 7.498, 20.129], [8.91, 4.32, 23.701], [5.293, 9.437, 18.336], [8.842, 7.408, 15.951], [9.225, 2.572, 21.886], [2.493, 7.886, 19.996], [7.902, 4.391, 19.795], [7.76, 9.568, 23.277], [9.23, 9.573, 21.888], [3.977, 2.568, 21.888], [6.941, 9.898, 19.313], [2.826, 6.035, 18.32], [6.504, 6.07, 21.692], [9.228, 6.07, 21.882], [2.589, 0.677, 19.866], [3.998, 7.716, 18.635], [2.846, 9.391, 17.988], [9.193, 7.939, 18.291], [7.759, 2.57, 23.278], [3.979, 9.567, 21.886], [6.505, 9.564, 21.695], [6.469, 4.322, 23.648], [1.218, 7.818, 23.645], [8.683, 2.276, 17.155], [1.255, 6.066, 21.689], [6.817, 7.052, 16.297], [10.205, 5.799, 10.873], [3.979, 6.067, 21.885], [-0.157, 0.823, 22.178], [4.859, 1.356, 16.805], [0.076, 0.711, 20.061], [5.296, 4.371, 19.887], [1.341, 9.551, 19.592], [1.24, 2.337, 19.597], [8.91, 7.818, 23.698], [-0.042, 7.853, 19.997], [-0.154, 7.819, 22.173], [5.097, 7.817, 22.178], [2.51, 6.067, 23.274], [2.509, 2.569, 23.277], [3.659, 7.817, 23.702], [6.727, 6.072, 19.558], [2.51, 9.566, 23.276], [6.502, 2.568, 21.696], [6.466, 0.818, 23.648], [3.986, 0.597, 18.39], [5.399, 1.01, 19.87], [8.507, 9.907, 15.078], [0.515, 5.908, 15.141], [9.51, 2.517, 12.586], [6.557, 3.15, 17.521], [7.984, 6.285, 17.893], [3.36, 8.418, 15.373], [1.713, 4.795, 14.426], [1.245, 7.39, 12.464], [9.677, 5.744, 16.376], [7.962, 9.39, 17.611], [6.237, 8.58, 15.112], [0.607, 2.955, 11.82], [0.351, 9.141, 17.718], [4.859, 4.049, 12.619], [9.974, 1.209, 15.987], [4.704, 8.421, 14.116], [1.111, 1.96, 16.494], [4.734, 6.776, 13.546], [5.301, 3.329, 15.191], [5.036, 4.991, 14.19], [4.075, 4.282, 17.374]]}, "run_times": ["melt and quench of 2 cells with the learned potential PET-MAD, 64 runs (166 atoms): 2,059 to 6,243 s each on 4 vCPUs (AMD EPYC, Intel Xeon).", "r²SCAN relaxation, 128 runs (166 atoms): 95 to 902 s each on 16 vCPUs (AMD EPYC, Intel Xeon).", "HSE06 single point, 4 runs (166 atoms): 474 to 616 s each on 16 vCPUs (AMD EPYC)."]}